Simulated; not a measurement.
{"formula": "Rh4PtGa5", "space_group": "P4/mmm", "property": "plasma frequency and Fermi velocity", "method": {"name": "r²SCAN", "program": "The DFT code and BoltzTraP2 26.3.1", "known_error": "In our tests on 28 metals, its plasma frequencies missed the measured ones by 13% in the median and were mostly too high, most of all in the magnets Fe and FeSn, at 1.7 and 2.6 times the measured."}, "notes": ["BoltzTraP2 interpolated the bands from 366 irreducible k-points. The sums over the Fermi surface are at 300 K, without spin–orbit coupling. The plasma frequency is Drude's, unscreened. All electrons are taken to have one mean free path λ, which isn't calculated. Correlations that make electrons heavier are left out."], "structure": {"cell": {"a": 2.936, "c": 16.027}, "sites": [["Rh", "2g", 0, 0, 0.2086], ["Rh", "2g", 0, 0, 0.4038], ["Pt", "1a", 0, 0, 0], ["Ga", "1d", 0.5, 0.5, 0.5], ["Ga", "2h", 0.5, 0.5, 0.1095], ["Ga", "2h", 0.5, 0.5, 0.3059]], "relaxed_in": "r²SCAN", "starting_structure": "a calculated one from the Alexandria database"}, "values": {"plasma_frequency_eV": 4.63, "rms_fermi_velocity_1e5_m_per_s": 5.67, "resistivity_times_mean_free_path_1e-16_ohm_m2": 15.3, "lowest_plasma_frequency_eV": 4.42, "highest_plasma_frequency_eV": 5.04, "resistivity_times_mean_free_path_along_best_axis_1e-16_ohm_m2": 14.2, "resistivity_times_mean_free_path_along_worst_axis_1e-16_ohm_m2": 16.0}, "ground_state": {"method": "r²SCAN", "program": "dft", "energy_above_hull_meV_per_atom": 50, "magnetic_order": "none"}, "notes_on_the_results": {"notes": ["The plasma frequency is 4.42 eV in the ab plane and 5.04 along c, with a root mean square of 4.63. On their own k-mesh, these sums have 0.35 states per eV and atom at the Fermi level.", "The resistivity times λ is 16.0 × 10⁻¹⁶ Ω m² in the ab plane and 14.2 along c, with a harmonic mean of 15.3."]}, "run_times": {"this_property": ["r²SCAN single point with band energies (10 atoms, 507 k-points, bands at 63 k-points): 19 s on 4 vCPUs (AMD EPYC).", "r²SCAN single point with band energies, 4 runs (10 atoms, 507 k-points): from 5 s (bands at 156 k-points) to 16 s (bands at 320 k-points) on 16 vCPUs (AMD EPYC), summing to 51 s.", "BoltzTraP2, band interpolation and Boltzmann transport, 3 runs (10 atoms): from 10 s (8 bands, 63 irreducible k-points) to 17 s (9 bands, 156 irreducible k-points) on 4 vCPUs (AMD EPYC), summing to 41 s.", "Together these used 18 vCPU-minutes."]}}